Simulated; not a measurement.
{"formula": "ScMgZn6", "space_group": "Amm2", "property": "optical response and colour of a metal", "method": {"name": "r²SCAN", "program": "dft", "known_error": "In our tests on 21 metals, its reflectance near 633 nm missed the measured one by 4 percentage points in the median, but by 19 to 28 in copper, TiN and AuAl₂, and in an earlier test by 38 in VN."}, "notes": ["The spectrum is that of independent particles, without local fields or spin–orbit coupling. The free electrons' damping isn't calculated, but taken as 0.1 eV. The transitions between bands are smeared by 0.1 eV, and their lifetimes, which would smooth peaks and dips, are left out.", "A reflectance is a flat surface's at normal incidence, and the colour is that of its mirror reflection in daylight. They and ε are means over polarisations. The film is free-standing and has that mean ε, and the sunlight is AM1.5G. The sphere is far smaller than the wavelength, and a value for a range is a mean over photon energy.", "The lowest plasmon is taken as the first energy at which ε₁ rises through zero with an ε₂ under 2, or under 5 if that zero is sharp. The strongest peak of energy loss can lie far higher. Over 8 eV ε₁ often grazes zero, so the plasmon can be many eV wide, and another zero could have counted. Its energy hasn't been tested against measurement."], "structure": {"cell": {"a": 4.254, "b": 6.412, "c": 9.379}, "sites": [["Sc", "2a", 0, 0, 0], ["Mg", "2b", 0.5, 0, 0.2582], ["Zn", "2a", 0, 0, 0.4517], ["Zn", "2b", 0.5, 0, 0.8079], ["Zn", "4d", 0, 0.2017, 0.72], ["Zn", "4e", 0.5, 0.2064, 0.5343]], "relaxed_in": "r²SCAN", "starting_structure": "a calculated one from the Alexandria database"}, "values": {"unscreened_plasma_energy_of_free_electrons_eV": 5.37, "least_unscreened_plasma_energy_over_polarisations_eV": 5.01, "polarisation_of_plasmon_and_onset": "along a", "lowest_plasmon_eV": 12.88, "interband_onset_eV": null, "reflectance_percent": {"450 nm": 65, "550 nm": 68, "633 nm": 68, "650 nm": 67}, "permittivity_at_633_nm": {"ε1": -12, "ε2": 29}, "interband_ε2": {"0.5 eV": 95, "0.75 eV": 67, "1 eV": 47, "1.25 eV": 44, "1.5 eV": 33, "2 eV": 28, "3 eV": 14, "5 eV": 5.1}, "plasmonic_quality_−ε1/ε2_at_633_nm": 0.41, "colour_CIELAB": {"L*": 86, "a*": 0, "b*": 3, "C*": 3}, "sunlight_absorbed_by_an_opaque_piece_percent": 30, "daylight_through_a_10_nm_film_percent": 18, "width_of_hyperbolic_range_eV": 0.0, "absorption_of_a_small_sphere_in_water_um2_per_um3": {"400 to 700 nm": 13, "700 to 1350 nm": 3.6}, "mean_interband_ε2_from_800_to_2500_nm": 56}, "ground_state": {"method": "r²SCAN", "program": "dft", "energy_above_hull_meV_per_atom": 59, "magnetic_order": "none"}, "notes_on_the_results": {"notes": ["The free electrons' plasma energy is 5.37 eV (5.8 along a, 5.0 along b and 5.3 along c). The plasmon is given for light polarised along a, where the crystal conducts best. With the transitions between bands, the lowest plasmon lies at 12.88 eV, where that polarisation's ε₁ rises through zero and ε₂, with the free electrons' part, is 0.57.", "Up to 8 eV, the mean ε₂ of the transitions between bands has a local peak of 95 at 0.5 eV. For light polarised along a, the ε₂ of the transitions between bands is already over 1 at 0.3 eV, the lowest energy that is looked at, so no onset is given. A clear window, in which it stays under 1 just above the plasmon, is looked for only where the plasmon lies under 5 eV.", "At 633 nm, depending on the polarisation, it reflects 63% along a, 71% along b and 70% along c, a contrast of 7 points by the unrounded values.", "The absorption of a small sphere of it in water has no strong, clear peak between 0.5 and 5 eV, but rises to 68 μm² per μm³ by 5 eV. The sphere's plasmon needs ε₁ near −3.5 and a small ε₂."]}, "run_times": {"this_property": ["r²SCAN single point with independent-particle optics (8 atoms, 480 k-points, 240-point k-mesh for the optics, 93 bands, k·p interpolation between the k-points): 82 s on 4 vCPUs (AMD EPYC)."]}}